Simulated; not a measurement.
{"formula": "TaSe3", "space_group": "P2_1/m", "property": "Bader charges", "method": {"name": "r²SCAN+rVV10, with Bader's analysis of the density", "program": "our DFT code", "known_error": "In our tests on over 100 crystals, our DFT code's and VASP's mean charges of an element differed by 0.01 e in the median, and by about 0.3 e at most, in perchlorates, where our DFT code's match a calculation with all the electrons."}, "notes": ["Sites are numbered by element in the order of the structure's list, and are given only where an element's atoms differ by 0.05 e or more.", "A Bader charge is not an oxidation state: in a salt it's usually smaller, and in an alloy it also counts how the atoms share the space.", "Our own script averages the atoms' charges, and gives any maximum of the density on a bond between two like atoms of a non-metal or metalloid to those atoms.", "Electrons between the atoms, as in an electride, count as an atom's unless the density has a maximum there.", "The values leave out spin–orbit coupling."], "caution": "The crystal's structure or ground state is in some doubt; see the notes after the results.", "values": {"mean_charges_e": {"Ta": 1.83, "Se": -0.61}, "charges_of_unlike_sites_e": {"Se1": -0.81, "Se2": -0.66, "Se3": -0.6, "Se4": -0.35, "Se5": -0.73, "Se6": -0.52}, "mean_basin_volumes_Å3": {"Ta": 12.9, "Se": 24.8}}, "structure": {"cell": {"a": 9.892, "b": 3.511, "c": 10.499, "beta": 106.55}, "sites": [["Ta", "2e", 0.048, 0.25, 0.3288], ["Ta", "2e", 0.3747, 0.25, 0.8072], ["Se", "2e", 0.119, 0.25, 0.601], ["Se", "2e", 0.4253, 0.25, 0.0852], ["Se", "2e", 0.5794, 0.25, 0.3633], ["Se", "2e", 0.7424, 0.25, 0.6133], ["Se", "2e", 0.798, 0.25, 0.1319], ["Se", "2e", 0.9217, 0.25, 0.8448]], "relaxed_in": "r²SCAN+rVV10", "starting_structure": "a calculated one from the Materials Project"}, "ground_state": {"method": "r²SCAN+rVV10", "program": "our DFT code", "energy_above_hull_meV_per_atom": 0, "magnetic_order": "none"}, "notes_on_the_results": {"notes": ["The remaining notes are on the crystal's structure and ground state.", "The ground state's bands, in r²SCAN+rVV10, touch or overlap only slightly, and that functional can close a real gap."]}, "run_times": {"this_property": ["Our DFT code, r²SCAN+rVV10 single point with Bader charges (16 atoms, 264 k-points): 21 s on 16 vCPUs (AMD EPYC)."]}}